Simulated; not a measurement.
{"formula": "LaAgOSe", "space_group": "P4/nmm", "property": "lattice thermal conductivity", "of": {"temperature_K": 600}, "method": {"name": "the phonons' Boltzmann equation with three-phonon, four-phonon and isotope scattering, and wave-like tunnelling between branches, on forces from r²SCAN", "program": "The DFT code, phono3py 4.13 and FourPhonon 1.3, with our own scripts for the force constants", "known_error": "In our tests near 300 K, some in PBEsol, crystals that were too anharmonic for this method or had imaginary modes came out at 0.3 to 4 times the measured value."}, "notes": ["The crystal is taken as perfectly ordered, and any mixing of its elements on one kind of site, as in a solid solution, would usually lower the conductivity, and greatly if their masses differ widely.", "Wavevectors q are in the reciprocal axes of the conventional cell.", "The remaining notes are on the crystal's structure and ground state.", "r²SCAN puts Cu's and Ag's filled d levels too high, so such a compound's gap is typically 0.6 to 1.1 eV too narrow, and can close."], "caution": "Some of these results are doubtful; see the notes after them.", "structure": {"origin_choice": 2, "cell": {"a": 4.129, "c": 9.422}, "sites": [["Ag", "2a", 0.75, 0.25, 0], ["La", "2c", 0.25, 0.25, 0.3718], ["O", "2b", 0.75, 0.25, 0.5], ["Se", "2c", 0.25, 0.25, 0.8036]], "relaxed_in": "r²SCAN", "starting_structure": "a calculated one, made by putting other elements into a structure from the Materials Project or the Crystallography Open Database and relaxing it with the learned potential PET-OMat"}, "values": {"conductivity_W_per_m_K": null}, "ground_state": {"method": "r²SCAN", "program": "dft", "energy_above_hull_meV_per_atom": 0, "magnetic_order": "none"}, "notes_on_the_results": {"notes": ["The conductivity isn't settled, since at 600 K the calculated widths of its phonons are on average 17.4% of their frequencies, counting none as over 100%, and we trust this perturbation theory only up to 8%. Without four-phonon scattering, whose calculated rates are unsure once they are so high, the mean width would be 10.6%. The fitted force constants give no imaginary phonon.", "The solution itself came to 0.95 W/(m K), as a mean over directions. That and the figures below may be far off, and count as no values. In our tests, crystals that were too anharmonic mostly came out at 0.4 to 0.9 times their measured conductivities, but CuI at 4 times. The force constants were fitted to the forces in 90 randomly displaced supercells, with Born charges found by perturbation theory with r²SCAN.", "By direction, the solution came to 1.25 W/(m K) in the plane of a and b, and 0.36 along c.", "The heat capacity is 2.02 MJ/(m³ K). In displacements as large as classical thermal motion's, the cubic forces are 25% of the harmonic ones. The strongest bonds set that figure, which says little of a loosely held atom. Over all the modes, most of which carry little heat, the phonons' widths are on average 17.4% of their frequencies, and would be 10.6% without four-phonon scattering. Four-phonon collisions make 21% of the scattering of those that carry the heat.", "Half of the heat is carried by phonons below 184 cm⁻¹, and nine tenths below 399, in a spectrum that reaches 522 and whose widest gap runs from 201 to 268. Half is carried by free paths of over 1.4 nm, in modes that hold 8.4% of the heat capacity. Half is carried by phonons that are faster than 2.3 km/s, and half by those that live longer than 0.46 ps. These medians follow whichever modes still carry the heat, so more scattering can raise them. Those figures are of the mean over directions. In the worst one, half of the heat is carried by modes that hold 0.08% of the heat capacity, and the carriers' velocities have a median component that way of 2.0 km/s, and their lifetimes a median of 3.8 ps. In the best, those are 6.1%, 1.9 km/s and 0.45 ps.", "By frequency, in steps of 50 cm⁻¹ from zero, the shares of the heat are 22, 17, 9, 3, 0, 5, 23, 12, 4 and 5%. By branch, counted from the lowest at each wavevector, the first 6 carry 8, 8, 6, 3, 4 and 2%, and the other 18 together 69%.", "These are the 8 modes with the largest shares of the heat on this mesh of 1,183 wavevectors, each with its number of equivalent wavevectors, its frequency, speed and lifetime, and their joint share: branch 1 at q = (1/13, 0, 1/7), ×8, 16 cm⁻¹, 1.9 km/s, 13 ps, 1.7%; branch 3 at q = (0, 0, 1/7), ×2, 18 cm⁻¹, 3.5 km/s, 16 ps, 1.7%; branch 21 at q = (1/13, 0, 1/7), ×8, 347 cm⁻¹, 12 km/s, 0.46 ps, 1.6%; branch 3 at q = (1/13, 0, 0), ×4, 27 cm⁻¹, 3.7 km/s, 4.6 ps, 1.5%; branch 2 at q = (1/13, 0, 0), ×4, 15 cm⁻¹, 2.4 km/s, 8.2 ps, 1.1%; branch 1 at q = (1/13, 0, 0), ×4, 13 cm⁻¹, 2.2 km/s, 8.6 ps, 0.9%; branch 21 at q = (1/13, 0, 2/7), ×8, 324 cm⁻¹, 8.8 km/s, 0.46 ps, 0.9%; branch 3 at q = (1/13, 0, 1/7), ×8, 32 cm⁻¹, 3.3 km/s, 2.0 ps, 0.8%. The modes nearest Γ also stand for the longer waves that the mesh misses, so their shares, and those of the lowest frequencies, depend on the mesh. The four-phonon rates are sampled at random, so the lifetime and share of a mode that is scattered mostly that way can be far off.", "It would be 30% higher without four-phonon scattering, the same with one isotope of each element, and 2% lower by relaxation times, which treat every collision as resisting the flow. Tunnelling between modes gives 20% of it, or 0.19 W/(m K), which is left out of the shares of the heat above. Our own correction for the longest sound waves, which phono3py's mesh samples poorly, gives 3% of the conductivity. In grains of 100 nm, whose walls scatter every phonon, it is 0.92 W/(m K), or 97% as much. That includes 0.19 W/(m K) of tunnelling, which was calculated again with the walls' scattering added to the modes' widths. Of the heat in those grains, tunnelling aside, half is carried below 281 cm⁻¹ and nine tenths below 400, and the lowest three branches carry 20%. With tunnelling, the conductivity within such a grain is 1.22 W/(m K) along a, 1.22 along b and 0.32 along c. Tunnelling isn't calculated again for the mean values without four-phonon scattering and with one isotope of each element, but is held at 0.19 W/(m K).", "By the fitted force constants, the lowest optical mode at Γ is 41 cm⁻¹, moving the atoms mostly perpendicular to c, with 64% of its kinetic energy on Ag and 31% on La; and the lowest mode of the waves that double the cell, at Z, is 31 cm⁻¹, moving the atoms mostly perpendicular to c, with 91% of its kinetic energy on Ag. Under 40 cm⁻¹ the fit can be off by tens of cm⁻¹, and can hide a weak instability. A mode can be low because its atoms are heavy, so these shares needn't show which atom is held most loosely.", "At 600 K its phonons are strongly damped. Heat then also shifts their frequencies, which is left out, and can change the value by a third or more.", "A separate calculation of its harmonic spectrum, by frozen waves, found no imaginary mode at its own wavevectors."]}, "run_times": {"this_property": ["Drawing of randomly displaced supercells: 1 s on 4 vCPUs (AMD EPYC).", "r²SCAN single point, 84 runs: from 24 s (24 atoms, 12 k-points) to 72 s (40 atoms, 2×2×2 k-mesh) on 4 vCPUs (AMD EPYC), summing to 60 min.", "r²SCAN single point, 10 runs: from 15 s (40 atoms, 12 k-points) to 33 s (40 atoms, 3×3×3 k-mesh) on 16 vCPUs (AMD EPYC), summing to 3.3 min.", "r²SCAN DFPT permittivity and Born charges with their ground state (8 atoms, 100 k-points, further k-points of its own for the field's response): 63 s on 4 vCPUs (AMD EPYC).", "phono3py and FourPhonon, phonon Boltzmann transport with three-phonon scattering and randomly sampled four-phonon processes, after a fit of force constants to given forces (8 atoms, 1,183 three-phonon q-points): 2.4 min on 16 vCPUs (Intel Xeon).", "Together these used 5.6 vCPU-hours."]}}